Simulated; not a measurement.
{"formula": "ScTaGe", "space_group": "P4/nmm", "property": "a calculation that gave no result", "of": {"calculation": "magnetocrystalline anisotropy", "settings": {"functional": "r2SCAN", "self-consistent": false}}, "method": {"name": "magnetocrystalline anisotropy, for the crystal as relaxed in r²SCAN", "program": "dft"}, "notes": ["The remaining notes are on the crystal's structure and ground state.", "r²SCAN can give a metal moments that are too large, or that the real one lacks, and can choose the wrong order."], "structure": {"origin_choice": 2, "cell": {"a": 3.913, "c": 7.422}, "sites": [["Sc", "2c", 0.25, 0.25, 0.3514], ["Ta", "2a", 0.75, 0.25, 0], ["Ge", "2c", 0.25, 0.25, 0.7367]], "relaxed_in": "r²SCAN", "starting_structure": "a calculated one from the Open Quantum Materials Database"}, "ground_state": {"method": "r²SCAN", "program": "dft", "energy_above_hull_meV_per_atom": 0, "magnetic_order": "ferromagnetic"}, "notes_on_the_results": {"notes": ["The anisotropy is not settled, since the spins' response to spin–orbit coupling could not be solved."]}, "run_times": {"this_calculation": ["r²SCAN single point with force-theorem magnetic anisotropy, stopped by an error (6 atoms, 432 k-points, spin-polarised): 22 s on 16 vCPUs (AMD EPYC)."]}}